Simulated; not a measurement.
{"formula": "Ni2Sc2O7", "space_group": "Fd-3m", "property": "refractive index and optical absorption", "method": {"name": "r²SCAN+U by independent particles, moved to HSE06's gap, without excitons, local fields, phonons or spin–orbit coupling", "program": "dft", "known_error": "In our tests on 54 crystals with direct gaps over 1.2 eV, it missed the refractive index measured below the gap by 3% on average, while Abbe numbers were about a quarter too high, and absorption near the edge was often only half the measured."}, "notes": ["The onsets share the error of HSE06's gap. In our tests on eight compounds of Cr, Fe, Co or Ni without moments, HSE06's gap was always wider than the measured one, by 0.5 to 2.3 eV, about as much as it lay above plain r²SCAN's.", "The remaining notes are on the crystal's structure and ground state.", "In a compound of low-spin Fe, Co or Ni without moments, the gap in r²SCAN+U can be too wide as well as too narrow."], "caution": "Some of these results are doubtful; see the notes after them.", "values": {"refractive_index_at_long_wavelengths": 2.94, "electronic_permittivity": 8.62, "refractive_index_at_589_nm": 3.65, "abbe_number": null, "onset_of_direct_absorption_at_1_per_μm_eV": 2.01, "onset_above_band_gap_eV": 0.01, "onset_of_direct_absorption_at_10_per_μm_eV": 2.48, "direct_absorption_at_589_nm_per_μm": 3.2, "efficiency_of_an_ideal_solar_cell_0.5_μm_thick_by_direct_absorption_percent": 22.2}, "structure": {"origin_choice": 2, "cell": {"a": 9.452}, "sites": [["Ni", "16c", 0, 0, 0], ["Sc", "16d", 0.5, 0.5, 0.5], ["O", "8b", 0.375, 0.375, 0.375], ["O", "48f", 0.3351, 0.125, 0.125]], "relaxed_in": "r²SCAN+U (U = 2.4 eV on Ni)", "starting_structure": "a guess, made by putting other elements into another crystal's structure, and relaxing or resizing it with learned potentials"}, "ground_state": {"method": "r²SCAN+U", "program": "dft", "energy_above_hull_meV_per_atom": 43, "magnetic_order": "none"}, "notes_on_the_results": {"notes": ["Every transition is moved up by 0.83 eV, which makes the least direct gap 2.00 eV, as in HSE06. That is also its band gap.", "The transition across r²SCAN+U's least direct gap, at Γ, is weak: its Kane energy 2|p|²/m is 0.37 eV, as a mean over polarisations. Several states lie at each end, and the Kane energy is summed over those at one end. The first transition at that point whose mean Kane energy is 1 eV or more lies 0.51 eV higher.", "Up to 9 eV, the mean ε₂, smoothed, has 5 peaks, of which the lowest in energy and the most prominent are 9.4 at 2.6 eV, 12 at 3.4 eV, 11 at 4.5 eV and 5.3 at 8.7 eV.", "Light of 589 nm lies above the direct gap, so the index there is the real part of a complex one, which we haven't tested and which can change fast with the wavelength. The index rises by 1.1249 from 656 to 486 nm, for an Abbe number of 2.4, which doesn't count, since the crystal absorbs at or near those wavelengths.", "Sunlight (AM1.5G) offers 14.7 mA/cm² above the band gap of 2.00 eV, of which a film 500 nm thick on a mirror, with no reflection at its front, absorbs 14.2. With only the radiative loss of a perfect absorber with that gap, a film's efficiency would be 22.2%.", "If this gap lies between the filled and the empty d levels of Ni, HSE06 may overstate it, since in pyrite it sets such levels over 1 eV farther apart than GW does (Zhang and Jiang, 2021, Front. Chem. 9, 747972). The onsets would then be too high, and the index too low."]}, "run_times": {"this_property": ["HSE06 single point (22 atoms, 4×4×4 k-mesh): 18 s on 16 vCPUs (AMD EPYC).", "r²SCAN+U single point with independent-particle optics, 2 runs (22 atoms, 6×6×6 k-mesh): 13 s (1 k-point for the optics, 67 empty bands) and 2.8 min (93 empty bands) on 4 vCPUs (AMD EPYC).", "Together these used 17 vCPU-minutes."]}}